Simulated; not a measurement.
{"formula": "BaMgIn", "space_group": "Pnma", "property": "Bader charges", "method": {"name": "r²SCAN, with Bader's analysis of the density", "program": "our DFT code", "known_error": "In our tests on over 100 crystals, our DFT code's and VASP's mean charges of an element differed by 0.01 e in the median, and by about 0.3 e at most, in perchlorates, where our DFT code's match a calculation with all the electrons."}, "notes": ["A Bader charge is not an oxidation state: in a salt it's usually smaller, and in an alloy it also counts how the atoms share the space.", "Our own script averages the atoms' charges, and gives any maximum of the density on a bond between two like atoms of a non-metal or metalloid to those atoms.", "Electrons between the atoms, as in an electride, count as an atom's unless the density has a maximum there."], "caution": "The crystal's structure or ground state is in some doubt; see the notes after the results.", "values": {"mean_charges_e": {"Ba": 1.12, "Mg": 1.06, "In": -2.18}, "mean_basin_volumes_Å3": {"Ba": 31.9, "Mg": 13.9, "In": 54.6}}, "structure": {"cell": {"a": 8.736, "b": 5.265, "c": 8.732}, "sites": [["Ba", "4c", 0.0009, 0.25, 0.1912], ["Mg", "4c", 0.1618, 0.25, 0.5778], ["In", "4c", 0.3049, 0.25, 0.9012]], "relaxed_in": "r²SCAN", "starting_structure": "a calculated one from the Open Quantum Materials Database"}, "ground_state": {"method": "r²SCAN", "program": "our DFT code", "energy_above_hull_meV_per_atom": 25, "magnetic_order": "none"}, "notes_on_the_results": {"notes": ["The remaining notes are on the crystal's structure and ground state.", "The crystal lies 25 meV per atom above another structure of this formula, one from Alexandria in space group P4/nmm."]}, "run_times": {"this_property": ["Our DFT code, r²SCAN single point with Bader charges (12 atoms, 224 k-points): 13 s on 16 vCPUs (AMD EPYC)."]}}